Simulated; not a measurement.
{"formula": "C10H10BrO5P", "space_group": "P-1", "property": "spin–orbit splittings at the band edges", "method": {"name": "r²SCAN with spin–orbit coupling", "program": "dft", "known_error": "In our tests on 11 semiconductors with no atom heavier than tellurium, r²SCAN's split-off energies were typically 5% under the measured ones (in Carrier and Wei, arXiv:cond-mat/0403409), while its gaps are usually too narrow, and its spin splittings have had only one test against measurement (Sakano et al., arXiv:1205.3005)."}, "notes": ["The bands, and so the gap, were made self-consistent with spin–orbit coupling, with no atom moved.", "The crystal has an inversion, which with time reversal keeps every level twofold, so no band's spins are split.", "Coordinates of k are in the reciprocal axes of the conventional cell.", "The remaining notes are on the crystal's structure and ground state.", "In a crystal of molecules, the gap in r²SCAN+rVV10 was typically 35 to 45% narrower than by G₀W₀ in our tests."], "values": {"r²SCAN_gap_without_the_coupling_eV": 2.65, "r²SCAN_gap_with_the_coupling_eV": 2.64, "valence_top_at": "zone-boundary point k = (0, 0, 0.5)", "conduction_bottom_at": "zone-boundary point k = (0, 0.5, 0)", "valence_spin_splitting_meV": 0, "valence_spin_splitting_coefficient_α_eV_Å": 0, "conduction_spin_splitting_meV": 0, "conduction_spin_splitting_coefficient_α_eV_Å": 0}, "structure": {"cell": {"a": 7.07, "b": 7.77, "c": 10.569, "alpha": 68.85, "beta": 83.3, "gamma": 84.66}, "sites": [["C", "2i", 0.0175, 0.109, 0.1736], ["C", "2i", 0.076, 0.7078, 0.4533], ["C", "2i", 0.0886, 0.752, 0.5699], ["C", "2i", 0.0839, 0.2639, 0.3388], ["C", "2i", 0.1345, 0.2107, 0.2302], ["C", "2i", 0.2323, 0.7063, 0.3617], ["C", "2i", 0.2674, 0.7981, 0.59], ["C", "2i", 0.3288, 0.2494, 0.1617], ["C", "2i", 0.4072, 0.7491, 0.3868], ["C", "2i", 0.4255, 0.7959, 0.4998], ["H", "2i", 0.0607, 0.3269, 0.5653], ["H", "2i", 0.0831, 0.9777, 0.7484], ["H", "2i", 0.111, 0.4326, 0.9087], ["H", "2i", 0.1108, 0.0199, 0.1305], ["H", "2i", 0.1936, 0.3318, 0.364], ["H", "2i", 0.2186, 0.6729, 0.2722], ["H", "2i", 0.2874, 0.8297, 0.6787], ["H", "2i", 0.3892, 0.8436, 0.9709], ["H", "2i", 0.4372, 0.1715, 0.4818], ["H", "2i", 0.451, 0.6125, 0.8557], ["P", "2i", 0.1167, 0.7381, 0.9627], ["O", "2i", 0.0252, 0.3359, 0.9077], ["O", "2i", 0.226, 0.5875, 0.9211], ["O", "2i", 0.2485, 0.8557, 1.0023], ["O", "2i", 0.3998, 0.1729, 0.082], ["O", "2i", 0.4183, 0.3687, 0.1929], ["Br", "2i", 0.3759, 0.2576, 0.7343]], "relaxed_in": "r²SCAN+rVV10", "starting_structure": "a measured one from the Crystallography Open Database"}, "ground_state": {"method": "r²SCAN+rVV10", "program": "dft", "energy_above_hull_meV_per_atom": 172, "magnetic_order": "none"}, "notes_on_the_results": {"notes": ["Without the coupling, neither edge is a threefold level that lies clear of the other bands, so no split-off energy is given."]}, "run_times": {"this_property": ["r²SCAN single point, 2 runs (54 atoms): 7 s (24 k-points) and 25 s (90 k-points) on 16 vCPUs.", "r²SCAN single point with band energies, 2 runs (54 atoms, 24 k-points): 9 s (bands at 29 k-points) and 24 s (bands at 107 k-points) on 16 vCPUs (AMD EPYC).", "r²SCAN+SOC single point with band energies (54 atoms, 24 k-points, with a search for the band edges over many further k-points): 24 s on 16 vCPUs (AMD EPYC).", "Together these used 24 vCPU-minutes."]}}